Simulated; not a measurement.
{"formula": "Fe2Pt8Zn", "space_group": "C2/m", "property": "electric field gradients and quadrupole couplings", "method": {"name": "r²SCAN", "program": "dft", "known_error": "These runs use the DFT code's usual PAW data, as the ground state did."}, "notes": ["The gradients are for atoms at rest. Vzz is the tensor's principal value of largest size. A coupling is the size of eQVzz/h, for the isotope's tabulated quadrupole moment Q (Stone, IAEA, INDC(NDS)-0833, 2021). A site's number counts its element's sites in the structure's order.", "Spin–orbit coupling is left out, which can move the gradients at and beside Pt. In our tests it moved some heavy elements' by next to nothing, and Bi's in Bi₂Se₃ by over half.", "The gradients are those of the magnetic state, whose order, uneven filling of the orbitals or slight distortion can give a site a gradient or an asymmetry that the structure's symmetry forbids. Where it makes a site's atoms differ, the largest is given. An NQR line leaves out the hyperfine field of that order, which would split it.", "The remaining notes are on the crystal's structure and ground state.", "r²SCAN puts the magnetic metals Cr, Fe and Co too low in energy beside many of their compounds, so one that has been made can seem unstable, most of all where that element is among its competing phases.", "r²SCAN can give a metal moments that are too large, or that the real one lacks, and can choose the wrong order."], "caution": "Some of these results are doubtful; see the notes after them.", "structure": {"cell": {"a": 13.86, "b": 3.927, "c": 6.182, "beta": 105.85}, "sites": [["Fe", "4i", 0.2742, 0, 0.3513], ["Pt", "4i", 0.0992, 0, 0.46], ["Pt", "4i", 0.1803, 0, 0.9192], ["Pt", "4i", 0.357, 0, 0.8004], ["Pt", "4i", 0.4537, 0, 0.2731], ["Zn", "2a", 0, 0, 0]], "relaxed_in": "r²SCAN", "starting_structure": "a calculated one from the Alexandria database"}, "values": {"sites": {"Fe": {"Vzz_1e21_V_per_m2": -1.06, "asymmetry": 0.55}, "Pt1": {"Vzz_1e21_V_per_m2": 4.94, "asymmetry": 0.24, "Vzz_axis": "at 49° to its shortest bond (to Fe)"}, "Pt2": {"Vzz_1e21_V_per_m2": 3.26, "asymmetry": 0.49, "Vzz_axis": "at 48° to its shortest bond (to Fe)"}, "Pt3": {"Vzz_1e21_V_per_m2": -8.11, "asymmetry": 0.72, "Vzz_axis": "at 84° to its shortest bond (to Fe)"}, "Pt4": {"Vzz_1e21_V_per_m2": -5.64, "asymmetry": 0.77, "Vzz_axis": "at 33° to its shortest bond (to Fe)"}, "Zn": {"Vzz_1e21_V_per_m2": -1.93, "asymmetry": 0.03, "isotope": "67Zn", "quadrupole_coupling_size_MHz": 5.69, "highest_NQR_line_MHz": 1.71}}}, "ground_state": {"method": "r²SCAN", "program": "dft", "energy_above_hull_meV_per_atom": 55, "magnetic_order": "ferromagnetic"}, "notes_on_the_results": {"notes": ["By Löwdin's projections in the DFT code, Pt1's d orbitals hold 9.05 electrons, and dxy + dx²−y² − (dxz + dyz)/2 − dz² is −0.05, with z along the axis of Vzz; Pt3's d orbitals hold 9.07 electrons, and dxy + dx²−y² − (dxz + dyz)/2 − dz² is +0.06, with z along the axis of Vzz; Pt4's d orbitals hold 9.08 electrons, and dxy + dx²−y² − (dxz + dyz)/2 − dz² is +0.02, with z along the axis of Vzz. These counts move charge from anions to cations, so they compare only between sites with like neighbours, and to about 0.03 electron. A positive imbalance makes Vzz more positive, but uneven p orbitals, which aren't counted, often outweigh it.", "The gradient at Pt1, Pt2, Pt3 and Pt4 is what is left of large parts that cancel.", "At Fe and Zn, a coarser mesh of k-points may change the gradient by up to a quarter, or by 0.04 × 10²¹ V/m² where it is small.", "We haven't compared a gradient at Pt1, Pt2, Pt3 and Pt4 with measurement, so the known error doesn't cover it."]}, "run_times": {"this_property": ["r²SCAN single point with electric field gradients (11 atoms, 1,280 k-points, spin-polarised): 3.9 min on 16 vCPUs (Intel Xeon).", "r²SCAN single point with electric field gradients on a coarser k-mesh as a check (11 atoms, 600 k-points, spin-polarised): 90 s on 16 vCPUs (Intel Xeon).", "r²SCAN single point (11 atoms, 640 k-points, spin-polarised): 76 s on 16 vCPUs (AMD EPYC).", "Together these used 1.8 vCPU-hours."]}}